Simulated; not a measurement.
{"material": "amorphous SiO₂/largely crystalline HfO₂ with an oxide layer of 75% Be and 25% Li", "family": "dipole layers between amorphous silica and largely crystalline hafnia", "design": {"dopant": "Li", "codopant": "Be", "share": 75}, "added_cations_1e14_per_cm2": {"Be": 5.44, "Li": 1.81}, "method": "Learned potentials made this structure. NEP89 quenched the two films, and PET-MAD relaxed them, and then, with every mass set to 25 u, melted the middle of the stack at 5000 K, held it at 3200 K for 4.5 ps, cooled it to 1400 K in 9 ps and then to 100 K, and relaxed it. r²SCAN at 500 eV (PAW, Γ point, dipole correction) then relaxed it for up to 12 steps, towards 0.12 eV/Å. Atoms tagged 0 stayed where the potentials put them, and those tagged 2 moved as one body. The undoped stacks' and crystalline oxides' values were calculated beforehand in the DFT code, with the same PAW files. A threshold shift is the vacuum step of a blank, which is the same stack with a layer of HfO₂, less this stack's.", "check_against_measurements": "This method missed its check: for six elements, differences between mean shifts were 0.32 V off, where 0.25 was allowed and predicting no change gives 0.44. That supports a large change's direction, and not its size. The other quantities are unchecked. No measured shift was compared for Be. No measured shift was compared for Li.", "limits": "There is no silicon channel, gate metal or fixed charge, and the layer was put at the interface by hand. The potentials have no explicit long-range electrostatics. PET-MAD's energies favour large dipoles more than r²SCAN's do, so it probably exaggerates differences between layers. The slab's free faces can set its gap. The melt's height is fixed by an assumed volume for each oxide, which the added thickness mostly repeats.", "note": "This is one small glass. Its step scatters from glass to glass by 0.6 to 1.2 V, depending on the layer, so only the mean of many is a prediction. A state's shares are as the DFT code divides it among the atoms, and another division would give other shares.", "zero_of_the_shifts": "The blank only adds HfO₂ to HfO₂, which should shift nothing, yet its vacuum step lies 0.26 ± 0.05 V from that of the stack with no layer, for an unknown cause. So the zero of these shifts is unsure by about that much, and those from the blank were mostly more negative than the measured ones. This layer's mean shift is negative from the blank and positive from the stack with no layer, so the calculation doesn't show which way it moves a threshold.", "threshold_shift_of_all_cells_V": {"mean": -0.21, "standard_error": 0.079, "cells": 128, "mean_from_the_stack_with_no_layer": 0.055}, "r2SCAN": {"vacuum_step_hafnia_less_silica_eV": -1.331, "slab_gap_eV": 3.657, "highest_filled_state_shares": {"Si": 0.0, "O": 0.94, "Hf": 0.03, "Be": 0.02, "Li": 0.0}, "lowest_empty_state_shares": {"Si": 0.0, "O": 0.4, "Hf": 0.59, "Be": 0.0, "Li": 0.0}, "threshold_shift_V": -0.586, "largest_force_left_eV_per_angstrom": 0.082, "dopants": {"Be": {"effective_coordination_number": 3.09, "oxygen_bond_angstrom": 1.574, "share_of_its_oxygens_on_Si": 0.39, "share_of_its_oxygens_on_Hf": 0.72}, "Li": {"effective_coordination_number": 3.31, "oxygen_bond_angstrom": 1.993, "share_of_its_oxygens_on_Si": 0.83, "share_of_its_oxygens_on_Hf": 0.67}}, "Si_O_Si_bridges": 40, "oxygens_on_one_Si": 16, "O_O_bonds": 0}, "structure_from_the_learned_potentials": {"cell_angstrom": [10.5, 10.5, 27.0], "elements": "Si Si O O Si O Si O O O O O Si O O O Si O O O O Si O O Si O O O O O Si O O O O O O Si O O Si O O O Si O O O O O O Si O Si O O O Si O Si Si O Si Si Si Si Si O Si O Si O O O O Hf O Hf O O Hf O O Hf Hf Hf O Hf Hf O Hf O O O O O O O O Hf Hf O O O Hf Hf O Hf O O O O O Hf O O Hf Hf O O O Hf O O O O O Hf O O O Hf Hf O O O O Hf Hf Hf O O O O Be Li Be Li O Be O O Be O Be Be O O O", "tags": "111011001010100101001111001110011000111011100111001000000111101000000110222122221111121121111222212122212212221121122211112111211122212211212121111111111111111", "positions_angstrom": [[8.759, 7.453, 11.308], [0.377, 3.758, 11.667], [9.519, 7.484, 9.878], [8.092, 8.083, 7.565], [0.159, 2.627, 8.898], [9.11, 10.354, 16.906], [3.524, 4.917, 7.591], [3.116, 3.634, 6.646], [3.544, 0.809, 10.505], [4.098, 6.416, 5.099], [4.03, 3.353, 11.209], [0.769, 2.7, 5.67], [2.981, 10.242, 14.914], [2.774, 8.664, 6.069], [2.64, 6.227, 7.232], [7.67, 1.487, 9.465], [5.498, 5.743, 5.731], [0.311, 3.805, 10.032], [1.29, 6.825, 5.143], [4.812, 10.078, 5.663], [3.222, 8.706, 10.504], [4.256, 4.84, 10.502], [9.675, 4.566, 12.441], [5.538, 9.748, 9.923], [6.309, 0.128, 5.857], [5.06, 5.32, 7.238], [5.541, 8.266, 12.201], [4.001, 5.974, 11.598], [3.341, 4.754, 9.178], [6.863, 2.955, 7.3], [2.055, 2.389, 6.626], [5.185, 2.147, 9.057], [3.448, 9.835, 13.418], [10.346, 6.828, 7.484], [1.585, 2.335, 8.184], [8.13, 5.674, 8.578], [0.281, 10.042, 11.809], [7.473, 1.953, 11.0], [5.965, 1.633, 11.504], [6.619, 6.899, 5.675], [10.204, 0.937, 11.336], [10.271, 1.278, 9.747], [6.305, 7.318, 9.712], [3.594, 10.123, 8.098], [2.75, 7.057, 5.838], [7.814, 6.037, 11.261], [5.82, 4.792, 9.985], [7.902, 3.452, 11.106], [6.418, 1.572, 5.098], [9.166, 7.465, 5.243], [8.539, 0.942, 11.804], [3.431, 10.082, 6.492], [10.021, 4.987, 5.733], [7.791, 7.989, 5.958], [2.642, 0.963, 6.128], [6.151, 4.342, 5.124], [6.517, 0.387, 7.442], [6.234, 8.569, 10.774], [7.798, 8.777, 11.274], [3.894, 9.915, 9.697], [4.655, 1.968, 10.589], [9.66, 3.036, 7.653], [6.992, 5.844, 9.772], [9.029, 7.041, 8.404], [10.364, 6.546, 5.873], [6.956, 3.012, 5.667], [6.589, 1.735, 8.328], [8.534, 3.008, 5.271], [9.867, 3.431, 6.078], [9.154, 10.24, 14.091], [6.144, 4.111, 14.748], [7.341, 9.453, 5.405], [6.07, 7.334, 21.896], [8.462, 9.083, 19.889], [3.262, 0.333, 21.843], [3.436, 7.994, 12.414], [5.741, 2.084, 20.085], [9.879, 0.33, 20.374], [6.069, 0.334, 21.896], [3.213, 9.085, 19.887], [3.394, 8.976, 17.788], [3.943, 5.819, 16.525], [5.339, 3.81, 18.128], [8.755, 6.531, 16.259], [5.896, 8.802, 14.633], [7.214, 9.083, 21.473], [6.557, 9.766, 16.299], [1.798, 5.455, 17.028], [4.628, 7.334, 20.369], [7.293, 4.321, 13.579], [0.496, 5.876, 13.677], [0.387, 2.191, 12.1], [1.608, 10.48, 17.702], [5.741, 5.583, 20.084], [3.212, 2.085, 19.887], [0.82, 0.33, 21.899], [3.212, 5.587, 19.887], [4.633, 7.508, 18.323], [8.51, 3.835, 21.848], [0.303, 9.08, 16.814], [1.966, 5.581, 21.474], [6.07, 3.835, 21.898], [0.49, 9.082, 20.086], [4.746, 4.722, 14.199], [7.215, 5.583, 21.474], [1.965, 2.081, 21.474], [10.358, 5.558, 17.164], [7.214, 2.083, 21.475], [0.82, 3.832, 21.902], [3.261, 3.834, 21.842], [7.042, 0.237, 18.842], [1.978, 5.528, 15.01], [8.462, 2.085, 19.89], [5.571, 5.762, 17.63], [7.298, 7.508, 14.876], [3.262, 7.334, 21.845], [9.878, 7.331, 20.374], [4.629, 3.835, 20.37], [2.107, 3.534, 17.512], [1.595, 7.552, 13.083], [8.776, 2.456, 14.734], [0.118, 9.052, 13.564], [0.49, 5.582, 20.087], [3.946, 9.278, 15.85], [7.514, 2.258, 17.306], [1.811, 7.748, 17.402], [0.489, 2.082, 20.089], [2.764, 1.643, 17.558], [7.158, 7.074, 17.574], [4.196, 0.362, 18.239], [0.822, 7.331, 21.899], [1.967, 9.08, 21.473], [9.878, 3.831, 20.375], [9.48, 7.948, 17.823], [8.511, 7.334, 21.849], [8.511, 0.332, 21.847], [9.64, 7.388, 12.623], [7.654, 9.161, 17.874], [4.629, 0.335, 20.371], [7.784, 1.047, 15.594], [5.74, 9.084, 20.083], [1.379, 9.78, 15.025], [8.462, 5.586, 19.889], [10.202, 7.765, 15.256], [8.736, 3.904, 14.325], [5.506, 6.179, 13.028], [8.041, 0.065, 13.105], [3.344, 4.146, 12.967], [4.34, 7.243, 14.153], [7.497, 1.623, 18.662], [6.729, 0.038, 13.867], [1.56, 4.58, 12.412], [3.846, 5.925, 14.958], [6.743, 4.932, 16.095], [6.275, 3.106, 16.994], [8.096, 4.542, 12.145], [9.433, 5.217, 14.806], [3.047, 1.216, 15.606], [6.014, 2.632, 15.423]]}, "structure_after_r2SCAN": {"cell_angstrom": [10.5, 10.5, 27.0], "elements": "Si Si O O Si O Si O O O O O Si O O O Si O O O O Si O O Si O O O O O Si O O O O O O Si O O Si O O O Si O O O O O O Si O Si O O O Si O Si Si O Si Si Si Si Si O Si O Si O O O O Hf O Hf O O Hf O O Hf Hf Hf O Hf Hf O Hf O O O O O O O O Hf Hf O O O Hf Hf O Hf O O O O O Hf O O Hf Hf O O O Hf O O O O O Hf O O O Hf Hf O O O O Hf Hf Hf O O O O Be Li Be Li O Be O O Be O Be Be O O O", "tags": "111011001010100101001111001110011000111011100111001000000111101000000110222122221111121121111222212122212212221121122211112111211122212211212121111111111111111", "positions_angstrom": [[8.78, 7.434, 11.295], [0.449, 3.718, 11.614], [9.536, 7.479, 9.867], [8.092, 8.083, 7.565], [0.159, 2.617, 8.879], [9.264, 10.262, 16.783], [3.524, 4.917, 7.591], [3.116, 3.634, 6.646], [3.585, 0.783, 10.518], [4.098, 6.416, 5.099], [4.067, 3.329, 11.208], [0.769, 2.7, 5.67], [3.059, 10.218, 14.751], [2.774, 8.664, 6.069], [2.64, 6.227, 7.232], [7.681, 1.444, 9.44], [5.498, 5.743, 5.731], [0.338, 3.799, 9.992], [1.29, 6.825, 5.143], [4.812, 10.078, 5.663], [3.268, 8.659, 10.432], [4.277, 4.804, 10.483], [9.745, 4.534, 12.362], [5.575, 9.754, 9.902], [6.309, 0.128, 5.857], [5.06, 5.32, 7.238], [5.593, 8.251, 12.166], [4.045, 5.966, 11.547], [3.344, 4.722, 9.172], [6.863, 2.955, 7.3], [2.055, 2.389, 6.626], [5.193, 2.143, 9.06], [3.434, 9.807, 13.239], [10.346, 6.828, 7.484], [1.585, 2.335, 8.184], [8.13, 5.674, 8.578], [0.325, 9.996, 11.709], [7.524, 1.938, 10.966], [6.02, 1.637, 11.496], [6.619, 6.899, 5.675], [10.246, 0.906, 11.278], [10.273, 1.258, 9.696], [6.33, 7.318, 9.697], [3.594, 10.123, 8.098], [2.75, 7.057, 5.838], [7.829, 6.027, 11.247], [5.838, 4.775, 9.962], [7.968, 3.436, 11.009], [6.418, 1.572, 5.098], [9.166, 7.465, 5.243], [8.596, 0.923, 11.755], [3.431, 10.082, 6.492], [10.021, 4.987, 5.733], [7.791, 7.989, 5.958], [2.642, 0.963, 6.128], [6.151, 4.342, 5.124], [6.517, 0.387, 7.442], [6.279, 8.577, 10.745], [7.842, 8.779, 11.265], [3.928, 9.904, 9.683], [4.693, 1.944, 10.598], [9.66, 3.036, 7.653], [6.999, 5.838, 9.765], [9.029, 7.041, 8.404], [10.364, 6.546, 5.873], [6.956, 3.012, 5.667], [6.589, 1.735, 8.328], [8.534, 3.008, 5.271], [9.867, 3.431, 6.078], [9.22, 10.147, 13.988], [6.238, 4.028, 14.618], [7.341, 9.453, 5.405], [6.298, 7.261, 21.698], [8.69, 9.01, 19.691], [3.49, 0.26, 21.645], [3.485, 7.93, 12.329], [5.968, 2.011, 19.887], [10.107, 0.257, 20.176], [6.297, 0.261, 21.698], [3.44, 9.012, 19.688], [3.578, 8.91, 17.605], [4.09, 5.742, 16.403], [5.474, 3.716, 17.963], [8.93, 6.442, 16.158], [6.013, 8.715, 14.516], [7.441, 9.01, 21.275], [6.69, 9.688, 16.178], [1.974, 5.386, 16.931], [4.856, 7.261, 20.171], [7.396, 4.246, 13.471], [0.593, 5.817, 13.608], [0.458, 2.148, 12.034], [1.77, 10.426, 17.566], [5.968, 5.51, 19.886], [3.44, 2.012, 19.689], [1.048, 0.257, 21.701], [3.44, 5.514, 19.689], [4.846, 7.473, 18.12], [8.738, 3.762, 21.65], [0.472, 9.003, 16.713], [2.193, 5.508, 21.276], [6.297, 3.762, 21.7], [0.718, 9.009, 19.888], [4.845, 4.655, 14.08], [7.442, 5.51, 21.276], [2.193, 2.008, 21.276], [10.537, 5.472, 17.049], [7.442, 2.01, 21.276], [1.048, 3.759, 21.704], [3.488, 3.76, 21.644], [7.231, 0.168, 18.708], [2.115, 5.461, 14.899], [8.689, 2.012, 19.692], [5.738, 5.684, 17.474], [7.405, 7.427, 14.74], [3.489, 7.261, 21.647], [10.105, 7.258, 20.176], [4.856, 3.762, 20.172], [2.279, 3.469, 17.401], [1.654, 7.484, 12.979], [8.883, 2.364, 14.572], [0.214, 8.999, 13.46], [0.717, 5.508, 19.889], [4.057, 9.269, 15.664], [7.652, 2.179, 17.149], [1.988, 7.677, 17.264], [0.717, 2.009, 19.891], [2.937, 1.579, 17.4], [7.34, 6.976, 17.448], [4.383, 0.295, 18.038], [1.049, 7.258, 21.701], [2.194, 9.007, 21.275], [10.105, 3.758, 20.177], [9.661, 7.851, 17.706], [8.738, 7.261, 21.651], [8.739, 0.259, 21.649], [9.696, 7.346, 12.577], [7.813, 9.082, 17.736], [4.857, 0.262, 20.173], [7.914, 0.954, 15.443], [5.968, 9.011, 19.885], [1.469, 9.728, 14.926], [8.689, 5.512, 19.691], [10.331, 7.686, 15.147], [8.837, 3.822, 14.209], [5.568, 6.124, 12.944], [8.116, -0.048, 12.975], [3.375, 3.984, 13.004], [4.41, 7.185, 14.068], [7.67, 1.554, 18.505], [6.808, -0.044, 13.731], [1.646, 4.518, 12.347], [3.932, 5.854, 14.845], [6.856, 4.841, 15.952], [6.399, 3.003, 16.844], [8.171, 4.509, 12.063], [9.551, 5.106, 14.732], [3.138, 1.195, 15.426], [6.109, 2.546, 15.283]]}, "run_times": ["melt and quench of 2 cells with the learned potential PET-MAD, 64 runs (159 atoms): 2,230 to 5,603 s each on 4 vCPUs (AMD EPYC, Intel Xeon).", "r²SCAN relaxation, 128 runs (159 atoms): 107 to 1,411 s each on 16 vCPUs (AMD EPYC, Intel Xeon).", "HSE06 single point, 4 runs (159 atoms): 487 to 757 s each on 16 vCPUs (AMD EPYC, Intel Xeon)."]}